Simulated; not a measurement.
{"formula": "Cs2S2O8", "space_group": "P2_1/c", "property": "phonon spectrum", "method": {"name": "harmonic phonons by finite displacements in r²SCAN", "program": "The DFT code for the forces and phonopy 4.13 for the interpolation, with our own scripts for the force constants and sums", "known_error": "In our tests of r²SCAN on insulators without moments, the highest optical frequency at Γ, without any longitudinal shift, was typically 1.3% from the measured one (91 crystals) and the entropy at 298 K 1.2% (62), with nine in ten within about 6 and 4%, but one soft polar mode was 30% too low."}, "notes": ["The force constants are from frozen waves at 8 distinct wavevectors, on a superlattice that is at least 12 Å across.", "The LO–TO splitting is from Born charges and ε∞ found by perturbation theory with r²SCAN.", "The optical frequencies at Γ are without the shift of the longitudinal modes.", "The sums over the modes are given whether or not the crystal survives to each temperature, and leave out anharmonicity and thermal expansion.", "An instability between the calculated wavevectors could be missed, as could a weak one to a uniform strain.", "The Debye temperature is that of a Debye spectrum with the same mean frequency, and can lie far from the usual one, which rests on the sound waves.", "The dispersion's lines are in the reciprocal axes of the conventional cell, and run from Γ up to the wave that doubles the primitive cell. A point with * is interpolated, which is least sure for the lowest branches, and can make a real mode imaginary. At ζ = 0 the longitudinal modes have their shift for that direction.", "Wavevectors q are in the reciprocal axes of the conventional cell.", "The remaining notes are on the crystal's structure and ground state.", "The gap in r²SCAN is typically 20 to 30% too narrow, by our tests."], "caution": "The crystal's structure or ground state is in some doubt; see the notes after the results.", "structure": {"cell": {"a": 6.466, "b": 8.428, "c": 9.923, "beta": 125.42}, "sites": [["Cs", "4e", 0.0871, 0.1232, 0.354], ["S", "4e", 0.4256, 0.6353, 0.6343], ["O", "4e", 0.2536, 0.5766, 0.6707], ["O", "4e", 0.3097, 0.1448, 0.7264], ["O", "4e", 0.3374, 0.7286, 0.025], ["O", "4e", 0.4117, 0.0184, 0.0231]], "relaxed_in": "r²SCAN", "starting_structure": "a calculated one from the Materials Project"}, "values": {"has_imaginary_modes": false, "highest_frequency_cm-1": 1324, "optical_frequencies_at_gamma_cm-1": [35, 35, 45, 45, 46, 48, 57, 57, 57, 60, 62, 68, 74, 77, 82, 84, 85, 88, 93, 94, 99, 106, 112, 114, 119, 137, 139, 173, 174, 206, 206, 306, 309, 384, 384, 414, 414, 427, 427, 541, 545, 545, 547, 552, 554, 555, 558, 576, 578, 621, 629, 654, 661, 741, 743, 833, 835, 1048, 1049, 1071, 1073, 1247, 1253, 1258, 1271, 1287, 1290, 1294, 1311], "highest_longitudinal_frequency_at_gamma_cm-1": 1323, "frequencies_at_zone_boundary_cm-1": {"q = (0, 1/2, 0)": [23, 23, 38, 38, 42, 42, 43, 43, 46, 46, 53, 53, 58, 58, 71, 71, 79, 79, 88, 88, 94, 94, 101, 101, 111, 111, 119, 119, 138, 138, 174, 174, 206, 206, 307, 307, 384, 384, 414, 414, 427, 427, 543, 543, 547, 547, 554, 554, 557, 557, 578, 578, 625, 625, 675, 675, 742, 742, 835, 835, 1052, 1052, 1072, 1072, 1250, 1250, 1264, 1264, 1294, 1294, 1308, 1308], "q = (0, 0, 1/2)": [23, 23, 31, 31, 48, 48, 51, 51, 52, 52, 57, 57, 63, 63, 66, 66, 82, 82, 85, 85, 94, 94, 98, 98, 111, 111, 119, 119, 138, 138, 174, 174, 208, 208, 307, 307, 383, 383, 413, 413, 427, 427, 543, 543, 547, 547, 554, 554, 558, 558, 577, 577, 625, 625, 668, 668, 742, 742, 835, 835, 1051, 1051, 1073, 1073, 1254, 1254, 1278, 1278, 1290, 1290, 1303, 1303], "q = (1/2, 0, 0)": [27, 32, 36, 38, 42, 44, 45, 45, 50, 52, 55, 57, 60, 68, 69, 70, 75, 79, 87, 90, 92, 94, 94, 98, 107, 109, 118, 120, 145, 145, 172, 173, 206, 210, 303, 307, 383, 383, 413, 413, 427, 428, 542, 545, 545, 545, 552, 556, 557, 557, 578, 582, 622, 634, 654, 658, 741, 744, 833, 835, 1048, 1048, 1072, 1074, 1250, 1256, 1257, 1276, 1283, 1295, 1317, 1321], "q = (1/2, 0, 1/2)": [30, 30, 34, 34, 40, 40, 44, 44, 48, 48, 55, 55, 64, 64, 70, 70, 76, 76, 82, 82, 94, 94, 98, 98, 108, 108, 119, 119, 146, 146, 173, 173, 206, 206, 305, 305, 385, 385, 413, 413, 428, 428, 544, 544, 546, 546, 552, 552, 556, 556, 580, 580, 626, 626, 660, 660, 742, 742, 834, 834, 1048, 1048, 1072, 1072, 1252, 1252, 1263, 1263, 1291, 1291, 1318, 1318], "q = (1/2, 1/2, 0)": [34, 34, 39, 39, 43, 43, 46, 46, 54, 54, 54, 54, 62, 62, 70, 70, 74, 74, 88, 88, 91, 91, 95, 95, 108, 108, 120, 120, 144, 144, 173, 173, 208, 208, 304, 304, 383, 383, 413, 413, 427, 427, 544, 544, 545, 545, 554, 554, 556, 556, 580, 580, 628, 628, 658, 658, 743, 743, 834, 834, 1048, 1048, 1073, 1073, 1252, 1252, 1269, 1269, 1296, 1296, 1310, 1310], "q = (1/2, 1/2, 1/2)": [35, 35, 36, 36, 39, 39, 45, 45, 47, 47, 55, 55, 57, 57, 71, 71, 77, 77, 88, 88, 90, 90, 94, 94, 109, 109, 119, 119, 145, 145, 173, 173, 207, 207, 305, 305, 385, 385, 413, 413, 428, 428, 544, 544, 545, 545, 553, 553, 556, 556, 580, 580, 628, 628, 658, 658, 742, 742, 834, 834, 1049, 1049, 1073, 1073, 1257, 1257, 1258, 1258, 1300, 1300, 1306, 1306], "q = (0, 1/2, 1/2)": [36, 36, 36, 36, 41, 41, 44, 44, 53, 53, 55, 55, 64, 64, 66, 66, 82, 82, 90, 90, 92, 92, 95, 95, 111, 111, 120, 120, 138, 138, 173, 173, 208, 208, 307, 307, 383, 383, 413, 413, 427, 427, 545, 545, 545, 545, 556, 556, 556, 556, 577, 577, 627, 627, 668, 668, 743, 743, 835, 835, 1051, 1051, 1073, 1073, 1257, 1257, 1268, 1268, 1295, 1295, 1302, 1302]}, "dispersion_cm-1": {"(ζ, 0, 0)": {"ζ = 0": [0, 0, 0, 35, 35, 45, 45, 46, 48, 57, 57, 60, 62, 63, 69, 75, 77, 82, 84, 85, 89, 93, 99, 106, 112, 114, 117, 124, 137, 139, 173, 174, 206, 206, 306, 309, 384, 384, 413, 414, 427, 427, 541, 545, 545, 547, 552, 554, 558, 560, 576, 582, 621, 629, 655, 661, 741, 743, 833, 835, 1048, 1049, 1071, 1073, 1247, 1258, 1271, 1272, 1287, 1294, 1311, 1321], "ζ = 1/4*": [20, 24, 35, 36, 42, 44, 46, 47, 49, 49, 50, 58, 59, 60, 67, 76, 77, 80, 84, 86, 93, 94, 95, 107, 109, 114, 118, 121, 141, 142, 173, 173, 206, 208, 304, 308, 384, 384, 413, 414, 427, 428, 541, 545, 546, 546, 552, 554, 558, 559, 576, 582, 622, 631, 657, 658, 741, 744, 833, 835, 1048, 1049, 1071, 1074, 1252, 1254, 1264, 1273, 1290, 1291, 1314, 1321], "ζ = 1/2": [27, 32, 36, 38, 42, 44, 45, 45, 50, 52, 55, 57, 60, 68, 69, 70, 75, 79, 87, 90, 92, 94, 94, 98, 107, 109, 118, 120, 145, 145, 172, 173, 206, 210, 303, 307, 383, 383, 413, 413, 427, 428, 542, 545, 545, 545, 552, 556, 557, 557, 578, 582, 622, 634, 654, 658, 741, 744, 833, 835, 1048, 1048, 1072, 1074, 1250, 1256, 1257, 1276, 1283, 1295, 1317, 1321]}, "(0, ζ, 0)": {"ζ = 0": [0, 0, 0, 35, 35, 45, 46, 46, 48, 57, 57, 60, 62, 63, 69, 75, 77, 82, 84, 87, 88, 94, 99, 106, 106, 112, 119, 122, 138, 139, 173, 174, 206, 206, 306, 309, 384, 384, 413, 414, 427, 427, 541, 545, 547, 549, 554, 555, 555, 558, 578, 578, 621, 629, 661, 690, 741, 743, 833, 835, 1049, 1056, 1071, 1073, 1247, 1253, 1261, 1271, 1290, 1294, 1306, 1311], "ζ = 1/4*": [12, 20, 22, 31, 39, 44, 45, 48, 49, 52, 54, 55, 60, 61, 69, 73, 78, 80, 85, 90, 91, 94, 99, 105, 108, 113, 119, 120, 138, 138, 173, 174, 206, 206, 306, 309, 384, 384, 414, 414, 427, 427, 542, 544, 547, 548, 554, 555, 556, 558, 578, 578, 622, 628, 665, 685, 742, 743, 834, 835, 1050, 1055, 1072, 1073, 1248, 1252, 1262, 1269, 1291, 1294, 1306, 1310], "ζ = 1/2": [23, 23, 38, 38, 42, 42, 43, 43, 46, 46, 53, 53, 58, 58, 71, 71, 79, 79, 88, 88, 94, 94, 101, 101, 111, 111, 119, 119, 138, 138, 174, 174, 206, 206, 307, 307, 384, 384, 414, 414, 427, 427, 543, 543, 547, 547, 554, 554, 557, 557, 578, 578, 625, 625, 675, 675, 742, 742, 835, 835, 1052, 1052, 1072, 1072, 1250, 1250, 1264, 1264, 1294, 1294, 1308, 1308]}, "(0, 0, ζ)": {"ζ = 0": [0, 0, 0, 35, 35, 45, 45, 46, 48, 57, 57, 60, 61, 62, 75, 75, 77, 82, 84, 85, 89, 93, 99, 102, 106, 112, 114, 126, 137, 144, 173, 174, 206, 206, 306, 309, 384, 384, 413, 414, 427, 427, 541, 545, 547, 549, 552, 554, 558, 559, 576, 578, 621, 629, 655, 683, 741, 743, 833, 835, 1048, 1054, 1071, 1073, 1247, 1258, 1271, 1284, 1287, 1294, 1295, 1311], "ζ = 1/4*": [12, 16, 30, 33, 38, 46, 47, 47, 50, 55, 56, 60, 61, 63, 70, 72, 80, 82, 85, 85, 91, 94, 98, 101, 107, 112, 116, 124, 137, 141, 173, 174, 207, 207, 306, 308, 384, 384, 413, 414, 427, 427, 542, 545, 547, 549, 553, 554, 558, 559, 576, 578, 622, 628, 658, 678, 742, 743, 834, 835, 1049, 1053, 1072, 1073, 1249, 1257, 1273, 1282, 1288, 1293, 1298, 1309], "ζ = 1/2": [23, 23, 31, 31, 48, 48, 51, 51, 52, 52, 57, 57, 63, 63, 66, 66, 82, 82, 85, 85, 94, 94, 98, 98, 111, 111, 119, 119, 138, 138, 174, 174, 208, 208, 307, 307, 383, 383, 413, 413, 427, 427, 543, 543, 547, 547, 554, 554, 558, 558, 577, 577, 625, 625, 668, 668, 742, 742, 835, 835, 1051, 1051, 1073, 1073, 1254, 1254, 1278, 1278, 1290, 1290, 1303, 1303]}}, "density_of_states": {"bin_width_cm-1": 100, "percent_of_modes": [33, 12, 3, 6, 6, 14, 6, 3, 3, 0, 6, 0, 8, 3]}, "mean_frequency_cm-1": 442, "mean_frequency_by_element_cm-1": {"Cs": 57, "S": 658, "O": 484}, "debye_temperature_of_the_mean_frequency_K": 848, "widest_gap_cm-1": 213, "branch_groups": [{"branches": 28, "range_cm-1": [0, 127], "kinetic_energy_percent": {"O": 46, "Cs": 43, "S": 11}}, {"branches": 2, "range_cm-1": [137, 147], "kinetic_energy_percent": {"O": 96}}, {"branches": 2, "range_cm-1": [172, 174], "kinetic_energy_percent": {"O": 92}}, {"branches": 2, "range_cm-1": [206, 210], "kinetic_energy_percent": {"O": 74, "S": 25}}, {"branches": 2, "range_cm-1": [303, 309], "kinetic_energy_percent": {"O": 90}}, {"branches": 2, "range_cm-1": [383, 385], "kinetic_energy_percent": {"O": 99}}, {"branches": 2, "range_cm-1": [413, 414], "kinetic_energy_percent": {"O": 99}}, {"branches": 2, "range_cm-1": [426, 428], "kinetic_energy_percent": {"O": 99}}, {"branches": 8, "range_cm-1": [541, 561], "kinetic_energy_percent": {"O": 83, "S": 17}}, {"branches": 2, "range_cm-1": [575, 582], "kinetic_energy_percent": {"O": 79, "S": 21}}, {"branches": 2, "range_cm-1": [621, 634], "kinetic_energy_percent": {"O": 57, "S": 43}}, {"branches": 2, "range_cm-1": [654, 695], "kinetic_energy_percent": {"O": 54, "S": 46}}, {"branches": 2, "range_cm-1": [741, 744], "kinetic_energy_percent": {"O": 89, "S": 11}}, {"branches": 2, "range_cm-1": [833, 835], "kinetic_energy_percent": {"O": 93}}, {"branches": 2, "range_cm-1": [1048, 1057], "kinetic_energy_percent": {"O": 93}}, {"branches": 2, "range_cm-1": [1071, 1074], "kinetic_energy_percent": {"O": 89, "S": 11}}, {"branches": 8, "range_cm-1": [1247, 1324], "kinetic_energy_percent": {"O": 55, "S": 45}}], "zero_point_energy_meV_per_atom": 82.2, "vibrational_free_energy_meV_per_atom": {"50 K": 81, "100 K": 76, "200 K": 59, "298 K": 35, "600 K": -71, "1000 K": -264}, "vibrational_entropy_J_per_K_mol_atoms": {"50 K": 5.6, "100 K": 11.9, "200 K": 20.4, "298 K": 26.7, "600 K": 40.4, "1000 K": 52.0}, "isochoric_heat_capacity_J_per_K_mol_atoms": {"50 K": 7.3, "100 K": 10.6, "200 K": 14.4, "298 K": 17.2, "600 K": 21.6, "1000 K": 23.5}, "isochoric_specific_heat_at_298_K_J_per_g_K": 0.45, "mean_on_site_force_constant_N_per_m": {"Cs": 31, "S": 1250, "O": 362}, "rms_displacement_along_one_axis_at_298_K_Å": {"Cs": 0.176, "S": 0.158, "O": 0.2}, "rms_displacement_along_one_axis_at_0_K_Å": {"Cs": 0.052, "S": 0.054, "O": 0.078}, "rms_displacement_by_axis_at_298_K_Å": {"Cs": {"a": 0.178, "b": 0.183, "c": 0.164}, "S": {"a": 0.156, "b": 0.168, "c": 0.145}, "O": {"a": 0.19, "b": 0.207, "c": 0.188}}}, "ground_state": {"method": "r²SCAN", "program": "dft", "energy_above_hull_meV_per_atom": 66, "magnetic_order": "none"}, "notes_on_the_results": {"notes": ["The zone's boundary is listed only where a wave doubles the cell. The softest mode there has 60% of its kinetic energy on Cs, 28% on O and 12% on S. O moves furthest.", "The remaining notes are on the crystal's structure and ground state.", "Learned potentials relaxed some other structures of this formula and put them higher, and DFT didn't calculate them, so one may still be lower."]}, "run_times": {"this_property": ["r²SCAN single point (24 atoms, 32 k-points): 16 s on 4 vCPUs (AMD EPYC).", "r²SCAN single point, 162 runs: from 8 s (24 atoms, 32 k-points) to 22 s (48 atoms, 16 k-points) on 16 vCPUs (AMD EPYC), summing to 43 min.", "r²SCAN DFPT permittivity and Born charges with their ground state (24 atoms, 24 k-points, further k-points of its own for the field's response): 19 s on 16 vCPUs (AMD EPYC).", "phonopy, phonon spectrum and thermal properties from given force constants (24 atoms): 5 s on 4 vCPUs (AMD EPYC).", "phonopy, phonon density of states from given force constants (24 atoms): 3 s on 4 vCPUs (AMD EPYC).", "phonopy, phonon dispersion from given force constants (24 atoms): 2 s on 4 vCPUs (AMD EPYC).", "Together these used 12 vCPU-hours."]}}